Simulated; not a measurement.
{"material": "In(101) on Sr-ended SrVO₃(001) (cubic perovskite structure)", "family": "metal films on metallic oxides", "design": {"metal": "In(101)", "substrate": "SrVO3(001):Sr"}, "interface": "In(101) on Sr-ended SrVO₃(001) (cubic perovskite structure)", "metal_structure": "body-centred tetragonal", "model": "A clean film on a clean face, at 0 K. It is strained to a common cell with at least six of its atoms to a layer, and never to a smaller one or a multiple of that, even where the two lattices match, so it usually meets the face at many different sites. The work of adhesion is the work to part them, or twice the metal's surface energy if that is less. The contact angle follows from it by the Young–Dupré equation.", "method": "r²SCAN+rVV10 with PAW at 450 eV, in the DFT code. The learned potential PET-MAD searched for the face's reconstruction and the film's placing, and DFT relaxed the lowest that it found, with the ceramic's lower half held and the film's outer layers rigid. There is no dipole correction. Each material's crystal and surface energy, and an insulator's band edges, were calculated once beforehand, and aren't among this design's timed runs.", "check_against_measurements": {"summary": "No measurement of wetting was found for these crystals, so the values are unchecked. On insulating oxides and halides, the same method's changes were 0.73 J/m² off, against 0.84 for predicting none.", "properties": {}}, "warnings": ["This face's ending names its highest atoms, or an ionic crystal's highest cation, which needn't make up its whole outer plane."], "caution": "Some of these results are doubtful; see the notes after them.", "work_of_adhesion_J_per_m2": 0.64, "work_to_part_J_per_m2": 0.64, "work_to_part_before_sides_relax_J_per_m2": 0.87, "work_to_part_by_PET_MAD_J_per_m2": 0.47, "given_back_as_sides_relax_J_per_m2": {"film": 0.17, "ceramic": 0.06}, "contact_angle_degrees": 76, "metal_surface_energy_J_per_m2": 0.52, "ceramic_surface_energy_mean_of_both_faces_J_per_m2": 1.51, "first_layer_above_highest_ceramic_atom_angstrom": 2.95, "first_layer_to_nearest_ceramic_atom": {"In–Sr": {"least_angstrom": 3.49, "mean_angstrom": 3.6, "film_atoms": 8, "film_atoms_near_the_least": 8, "near_means_within_angstrom": 0.35}, "In–O": {"least_angstrom": 2.3, "mean_angstrom": 3.37, "film_atoms": 8, "film_atoms_near_the_least": 3, "near_means_within_angstrom": 0.35}, "In–V": {"least_angstrom": 4.3, "mean_angstrom": 5.16, "film_atoms": 8, "film_atoms_near_the_least": 3, "near_means_within_angstrom": 0.35}}, "in_the_top_angstrom_of_a_cell_of_the_bare_face": "1 O and 1 Sr", "area_angstrom2": 72.9, "film_principal_strains": [0.0258, -0.0651], "angle_as_laid_between_film_shortest_in_plane_bond_and_face_shortest_repeat_degrees": 18.4, "k_mesh": [3, 3, 1], "crystals": ["SrVO₃ is indexed in Pm-3m, with a = 3.818 Å, as DFT relaxed it. It started from the Crystallography Open Database's entry 1512117, which PET-MAD relaxed first."], "structure_relaxed_by_PET_MAD": {"cell_angstrom": [[3.818, 7.636, 0.0], [-7.636, 3.818, 0.0], [0.0, 0.0, 32.129]], "elements": ["Sr", "Sr", "Sr", "Sr", "Sr", "O", "O", "O", "O", "O", "V", "V", "V", "V", "V", "O", "O", "O", "O", "O", "O", "O", "O", "O", "O", "Sr", "Sr", "Sr", "Sr", "Sr", "O", "O", "O", "O", "O", "V", "V", "V", "V", "V", "O", "O", "O", "O", "O", "O", "O", "O", "O", "O", "Sr", "Sr", "Sr", "Sr", "Sr", "O", "O", "O", "O", "O", "V", "V", "V", "V", "V", "O", "O", "O", "O", "O", "O", "O", "O", "O", "O", "In", "In", "In", "In", "In", "In", "In", "In", "In", "In", "In", "In", "In", "In", "In", "In", "In", "In", "In", "In", "In", "In", "In", "In", "In", "In", "In", "In", "In", "In", "In", "In"], "positions_angstrom": [[-3.838, 3.796, 14.94], [-3.818, 7.658, 14.975], [-3.817, 11.442, 14.958], [0.021, 3.829, 14.931], [0.003, 7.635, 14.989], [-1.911, 1.896, 15.162], [-1.897, 5.737, 15.165], [-1.918, 9.545, 15.003], [-5.722, 5.728, 15.176], [1.925, 5.73, 15.001], [-1.9, 1.912, 13.134], [-1.918, 5.723, 13.135], [-1.905, 9.535, 13.182], [-5.723, 5.727, 13.124], [1.905, 5.737, 13.181], [0.013, 9.539, 13.156], [-3.818, 5.726, 13.178], [-3.815, 9.544, 13.12], [0.005, 1.908, 13.176], [-0.008, 5.73, 13.154], [-1.908, 3.818, 13.178], [-1.909, 7.626, 13.158], [-5.724, 3.827, 13.151], [-5.723, 7.626, 13.153], [1.913, 7.644, 13.151], [-3.826, 3.807, 11.189], [-3.819, 7.653, 11.196], [0.0, -0.017, 11.196], [0.008, 3.828, 11.187], [-0.001, 7.636, 11.198], [-1.901, 1.916, 11.247], [-1.916, 5.72, 11.248], [-1.899, 9.543, 11.233], [-5.725, 5.728, 11.246], [1.902, 5.725, 11.232], [-1.909, 1.909, 9.314], [-1.909, 5.727, 9.314], [-1.909, 9.545, 9.314], [-5.727, 5.727, 9.314], [1.909, 5.727, 9.314], [-3.818, 1.909, 9.314], [-3.818, 5.727, 9.314], [-3.818, 9.545, 9.314], [0.0, 1.909, 9.314], [0.0, 5.727, 9.314], [-1.909, 3.818, 9.314], [-1.909, 7.636, 9.314], [-5.727, 3.818, 9.314], [1.909, 3.818, 9.314], [1.909, 7.636, 9.314], [-3.815, 3.817, 7.322], [-3.815, 7.635, 7.322], [-7.633, 3.817, 7.322], [0.003, 3.817, 7.322], [0.003, 7.635, 7.322], [-1.907, 1.906, 7.396], [-1.907, 5.724, 7.396], [-1.907, 9.542, 7.396], [-5.725, 5.724, 7.396], [1.91, 5.724, 7.396], [-1.907, 1.912, 5.61], [-1.907, 5.73, 5.61], [-1.907, 9.548, 5.61], [-5.725, 5.73, 5.61], [1.911, 5.73, 5.61], [-3.812, 1.912, 5.5], [-3.812, 5.73, 5.5], [-3.812, 9.548, 5.5], [0.006, 1.912, 5.5], [0.006, 5.73, 5.5], [-1.897, 3.811, 5.5], [-1.897, 7.629, 5.5], [-5.715, 3.811, 5.5], [-5.715, 7.629, 5.5], [1.92, 7.629, 5.5], [-3.513, 7.916, 18.54], [-1.951, 13.348, 17.474], [-4.323, 10.89, 18.469], [-2.939, 16.109, 18.399], [-5.544, 13.599, 17.479], [-7.724, 11.48, 18.578], [-5.861, 16.89, 17.455], [-0.918, 10.646, 18.434], [-0.428, 13.903, 21.056], [-2.669, 11.614, 21.011], [-5.273, 9.179, 21.133], [-3.672, 14.424, 20.945], [-5.982, 12.122, 21.028], [-4.767, 17.292, 21.084], [-6.861, 14.968, 20.948], [-1.87, 8.73, 21.083], [0.526, 14.166, 23.93], [-1.86, 11.78, 23.93], [-4.246, 9.394, 23.93], [-2.814, 14.644, 23.93], [-5.201, 12.258, 23.93], [-7.587, 9.871, 23.93], [-6.155, 15.121, 23.93], [-8.541, 12.735, 23.93], [-1.091, 15.218, 26.629], [-3.477, 12.832, 26.629], [-5.863, 10.446, 26.629], [-4.432, 15.695, 26.629], [-6.818, 13.309, 26.629], [-9.204, 10.923, 26.629], [-0.137, 12.355, 26.629], [-2.523, 9.969, 26.629]]}, "structure_relaxed_by_DFT": {"cell_angstrom": [[3.818, 7.636, 0.0], [-7.636, 3.818, 0.0], [0.0, 0.0, 32.129]], "elements": ["Sr", "Sr", "Sr", "Sr", "Sr", "O", "O", "O", "O", "O", "V", "V", "V", "V", "V", "O", "O", "O", "O", "O", "O", "O", "O", "O", "O", "Sr", "Sr", "Sr", "Sr", "Sr", "O", "O", "O", "O", "O", "V", "V", "V", "V", "V", "O", "O", "O", "O", "O", "O", "O", "O", "O", "O", "Sr", "Sr", "Sr", "Sr", "Sr", "O", "O", "O", "O", "O", "V", "V", "V", "V", "V", "O", "O", "O", "O", "O", "O", "O", "O", "O", "O", "In", "In", "In", "In", "In", "In", "In", "In", "In", "In", "In", "In", "In", "In", "In", "In", "In", "In", "In", "In", "In", "In", "In", "In", "In", "In", "In", "In", "In", "In", "In", "In"], "positions_angstrom": [[-3.852, 3.789, 14.916], [-3.812, 7.666, 14.948], [-3.822, 11.427, 14.944], [0.03, 3.843, 14.912], [0.001, 7.636, 14.964], [-1.928, 1.89, 15.122], [-1.89, 5.747, 15.122], [-1.927, 9.544, 14.987], [-5.725, 5.729, 15.133], [1.928, 5.731, 14.986], [-1.901, 1.91, 13.132], [-1.918, 5.725, 13.13], [-1.909, 9.535, 13.16], [-5.726, 5.727, 13.12], [1.909, 5.736, 13.161], [0.005, 9.543, 13.138], [-3.817, 5.724, 13.164], [-3.818, 9.545, 13.104], [-0.001, 1.912, 13.163], [-0.006, 5.728, 13.138], [-1.91, 3.818, 13.168], [-1.912, 7.626, 13.137], [-5.73, 3.83, 13.139], [-5.724, 7.624, 13.139], [1.91, 7.646, 13.136], [-3.823, 3.809, 11.186], [-3.818, 7.648, 11.189], [-0.0, -0.011, 11.189], [0.004, 3.826, 11.186], [0.0, 7.636, 11.194], [-1.903, 1.917, 11.24], [-1.916, 5.719, 11.24], [-1.902, 9.544, 11.224], [-5.726, 5.727, 11.238], [1.901, 5.727, 11.224], [-1.909, 1.909, 9.314], [-1.909, 5.727, 9.314], [-1.909, 9.545, 9.314], [-5.727, 5.727, 9.314], [1.909, 5.727, 9.314], [-3.818, 1.909, 9.314], [-3.818, 5.727, 9.314], [-3.818, 9.545, 9.314], [0.0, 1.909, 9.314], [0.0, 5.727, 9.314], [-1.909, 3.818, 9.314], [-1.909, 7.636, 9.314], [-5.727, 3.818, 9.314], [1.909, 3.818, 9.314], [1.909, 7.636, 9.314], [-3.815, 3.817, 7.322], [-3.815, 7.635, 7.322], [-7.633, 3.817, 7.322], [0.003, 3.817, 7.322], [0.003, 7.635, 7.322], [-1.907, 1.906, 7.396], [-1.907, 5.724, 7.396], [-1.907, 9.542, 7.396], [-5.725, 5.724, 7.396], [1.91, 5.724, 7.396], [-1.907, 1.912, 5.61], [-1.907, 5.73, 5.61], [-1.907, 9.548, 5.61], [-5.725, 5.73, 5.61], [1.911, 5.73, 5.61], [-3.812, 1.912, 5.5], [-3.812, 5.73, 5.5], [-3.812, 9.548, 5.5], [0.006, 1.912, 5.5], [0.006, 5.73, 5.5], [-1.897, 3.811, 5.5], [-1.897, 7.629, 5.5], [-5.715, 3.811, 5.5], [-5.715, 7.629, 5.5], [1.92, 7.629, 5.5], [-3.497, 7.944, 18.508], [-1.929, 13.37, 17.435], [-4.337, 10.928, 18.473], [-2.989, 16.083, 18.403], [-5.55, 13.623, 17.446], [-7.728, 11.491, 18.523], [-5.883, 16.884, 17.422], [-0.918, 10.692, 18.417], [-0.374, 13.91, 21.015], [-2.618, 11.654, 20.965], [-5.226, 9.154, 21.087], [-3.662, 14.445, 20.96], [-5.933, 12.102, 20.976], [-4.756, 17.297, 21.053], [-6.858, 14.938, 20.939], [-1.794, 8.756, 21.015], [0.508, 14.162, 23.857], [-1.878, 11.776, 23.857], [-4.265, 9.39, 23.857], [-2.833, 14.639, 23.857], [-5.219, 12.253, 23.857], [-7.605, 9.867, 23.857], [-6.174, 15.116, 23.857], [-8.56, 12.73, 23.857], [-1.11, 15.214, 26.556], [-3.496, 12.828, 26.556], [-5.882, 10.442, 26.556], [-4.45, 15.691, 26.556], [-6.836, 13.305, 26.556], [-9.222, 10.919, 26.556], [-0.155, 12.35, 26.556], [-2.541, 9.964, 26.556]]}, "notes_on_the_results": {"known_limit": "There is no Hubbard U, and no spin unless the metal is a magnet, so the oxide's metal ions at the cut face may be poorly described. ", "warnings": ["Relaxed from where they part, the two sides would give 0.71 J/m². The work to part is less, since a side lies lower when it's relaxed as it was first made."]}, "run_times": ["search of a film's placings with PET-MAD (107 atoms): 138 s on 16 vCPUs (AMD EPYC).", "r²SCAN+rVV10 relaxation of a slab, 5 runs (32 to 107 atoms): 25 to 409 s each on 16 vCPUs (AMD EPYC, Intel Xeon)."]}